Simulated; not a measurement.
{"formula": "SrLaN2", "space_group": "C2/m", "property": "a calculation that gave no result", "of": {"calculation": "magnetocrystalline anisotropy", "settings": {"functional": "r2SCAN", "self-consistent": false}}, "method": {"name": "magnetocrystalline anisotropy, for the crystal as relaxed in r²SCAN", "program": "dft"}, "caution": "The crystal's structure or ground state is in some doubt; see the notes after the results.", "structure": {"cell": {"a": 12.875, "b": 3.727, "c": 6.627, "beta": 92.62}, "sites": [["Sr", "4i", 0.1293, 0, 0.4124], ["La", "4i", 0.3595, 0, 0.1129], ["N", "4i", 0.24, 0, 0.7769], ["N", "4i", 0.4759, 0, 0.4081]], "relaxed_in": "r²SCAN", "starting_structure": "a calculated one, made by putting other elements into a structure from the Materials Project or the Crystallography Open Database and relaxing it with the learned potential PET-OMat"}, "ground_state": {"method": "r²SCAN", "program": "dft", "energy_above_hull_meV_per_atom": 43, "magnetic_order": "ferrimagnetic"}, "notes_on_the_results": {"notes": ["The anisotropy is not settled, since the spins' response to spin–orbit coupling could not be solved.", "The remaining notes are on the crystal's structure and ground state.", "DFT often gives a metal weak moments that the real one lacks, so this one's may not be real.", "The ground state's bands, in r²SCAN, touch or overlap only slightly, and that functional can close a real gap."]}, "run_times": {"this_calculation": ["r²SCAN single point with force-theorem magnetic anisotropy, stopped by an error (8 atoms, 270 k-points, spin-polarised): 30 s on 16 vCPUs (AMD EPYC)."]}}